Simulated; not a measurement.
{"formula": "NaHgCl3", "space_group": "Pnma", "property": "lattice thermal conductivity", "of": {"temperature_K": 300}, "method": {"name": "harmonic phonons by finite displacements in r²SCAN+rVV10", "program": "Our DFT code for the forces and phonopy 4.13 for the interpolation, with our own scripts for the force constants and sums", "known_error": "In our tests of r²SCAN, 11 of 136 crystals with a measured structure had an imaginary mode, and in 7 crystals whose lowest mode was at 20i to 73i cm⁻¹, VASP's lay within 9 cm⁻¹ of it."}, "notes": ["Wavevectors q are in the reciprocal axes of the conventional cell.", "The values leave out spin–orbit coupling.", "The remaining notes are on the crystal's structure and ground state.", "The gap of a halide in r²SCAN+rVV10 is typically 25 to 35% too narrow, by our tests."], "caution": "Some of these results are doubtful; see the notes after them.", "structure": {"cell": {"a": 8.219, "b": 4.063, "c": 15.493}, "sites": [["Na", "4c", 0.1287, 0.25, 0.0985], ["Hg", "4c", 0.1542, 0.25, 0.406], ["Cl", "4c", 0.1111, 0.25, 0.9151], ["Cl", "4c", 0.1478, 0.25, 0.5628], ["Cl", "4c", 0.5418, 0.25, 0.2327]], "relaxed_in": "r²SCAN+rVV10", "starting_structure": "a calculated one from the Materials Project"}, "values": {"conductivity_W_per_m_K": null}, "ground_state": {"method": "r²SCAN+rVV10", "program": "our DFT code", "energy_above_hull_meV_per_atom": 46, "magnetic_order": "none"}, "notes_on_the_results": {"notes": ["No conductivity was calculated, since the Boltzmann equation needs every phonon to be real.", "There are imaginary modes at 4 of the 8 wavevectors that were calculated. The lowest calculated mode is 15i cm⁻¹ at q = (0, 0, 1/2). It has 71% of its kinetic energy on Cl and 23% on Hg, and moves the atoms mostly along b. Cl moves furthest. So the crystal would probably distort at 0 K, unless zero-point motion prevents it. Heat can make such a structure stable, which harmonic phonons can't show.", "The remaining notes are on the crystal's structure and ground state.", "The crystal's relaxation moved far from the starting structure."]}, "run_times": {"this_property": ["Our DFT code, r²SCAN+rVV10 single point (20 atoms, 48 k-points): 30 s on 4 vCPUs (AMD EPYC).", "Our DFT code, r²SCAN+rVV10 single point, 82 runs: from 12 s (20 atoms, 48 k-points) to 39 s (40 atoms, 24 k-points) on 16 vCPUs, summing to 36 min.", "Our DFT code, r²SCAN DFPT permittivity and Born charges with their ground state (20 atoms, 16 k-points, further k-points of its own for the field's response): 19 s on 16 vCPUs (AMD EPYC).", "phonopy, phonon spectrum and thermal properties from given force constants (20 atoms): 3 s on 4 vCPUs (AMD EPYC).", "phonopy, phonon density of states from given force constants (20 atoms): 2 s on 4 vCPUs (AMD EPYC).", "Together these used 9.7 vCPU-hours."]}}